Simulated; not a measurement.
{"formula": "LiTl2InF6", "space_group": "Fm-3m", "property": "orbital make-up of the electronic states", "method": {"name": "r²SCAN, with Löwdin's projections of the states", "program": "our DFT code", "known_error": "In our tests on 61 crystals, our DFT code and VASP agreed within 0.05 eV on a centre and 1 point on a share nine times in ten, but another choice of orbitals often changes a share by 10 to 60% of itself, and typically moves a centre by 0.1 eV, or by 0.3 for an early metal's d and 0.7 for a metal's p."}, "notes": ["Our DFT code projects the states on free atoms' orbitals, made orthogonal by Löwdin's method, and our own script averages over energy, so counts and shares are approximate.", "A shell's centre is the mean energy of the middle 80% of its filled states, over all its element's atoms, and its marks are the means around their 10% and 90% points. Its count includes its share of the bonds, so a formally empty shell has one too.", "What a shell has below the lowest energy that is counted, as in the 2s bands of N, O and F, is left out, so its count can be short.", "Energies are from the valence-band top, and states are counted down to −12 eV, or −17 for Tl 6s and In 5s. A shell may have gaps between its marks, so its centre is a mean and needn't be a level. Weight in a distant band can pull a mark far out, and the centre too.", "The shares of the highest filled and the lowest empty state are means over any states that are degenerate with them. Those within 0.3 eV can differ, since a flatter band nearby can outweigh that state.", "The rest of the states lies in shells that aren't named, such as most elements' outer s, or in no orbital, as between the atoms. Most metals' empty p shells aren't projected on, so their neighbours' counts and shares take in part of that weight.", "These states are calculated without spin–orbit coupling, which would split In 5p and Tl 6p.", "The remaining notes are on the crystal's structure and ground state.", "Without spin–orbit coupling, the gap in r²SCAN of a halide of Tl or Pb is typically about 10% too narrow.", "With spin–orbit coupling a gap in r²SCAN is usually too narrow, so it needn't be nearer the real one than the gap without."], "values": {"filled_shells": {"Tl 6s": {"electrons_per_atom": 1.8, "centre_eV": -1.73, "lower_mark_eV": -4.3, "upper_mark_eV": -0.1}, "Tl 6p": {"electrons_per_atom": 0.4, "centre_eV": -3.03, "lower_mark_eV": -4.0, "upper_mark_eV": -1.8}, "In 5s": {"electrons_per_atom": 0.4, "centre_eV": -5.32, "lower_mark_eV": -5.5, "upper_mark_eV": -5.2}, "In 5p": {"electrons_per_atom": 0.6, "centre_eV": -4.01, "lower_mark_eV": -4.4, "upper_mark_eV": -3.0}, "F 2p": {"electrons_per_atom": 5.6, "centre_eV": -2.65, "lower_mark_eV": -4.3, "upper_mark_eV": -1.7}}, "shares_within_0.3_eV_of_the_valence_band_top_percent": {"Tl 6s": 56, "F 2p": 42, "In 5p": 1, "Tl 6p": 1, "the rest": 1}, "shares_within_0.3_eV_of_the_conduction_band_bottom_percent": {"Tl 6p": 62, "F 2p": 14, "In 5s": 12, "Tl 6s": 1, "the rest": 11}, "shares_of_the_highest_filled_state_percent": {"Tl 6s": 62, "F 2p": 37, "the rest": 1}, "shares_of_the_lowest_empty_state_percent": {"Tl 6p": 66, "F 2p": 12, "In 5s": 10, "the rest": 12}}, "structure": {"cell": {"a": 8.392}, "sites": [["Li", "4a", 0, 0, 0], ["Tl", "8c", 0.25, 0.25, 0.25], ["In", "4b", 0.5, 0.5, 0.5], ["F", "24e", 0.251, 0, 0]], "relaxed_in": "r²SCAN", "starting_structure": "a calculated one from the Materials Project"}, "ground_state": {"method": "r²SCAN", "program": "our DFT code", "energy_above_hull_meV_per_atom": 0, "magnetic_order": "none"}, "run_times": {"this_property": ["Our DFT code, r²SCAN single point with density of states (10 atoms, 5×5×5 k-mesh, 12×12×12 k-mesh for the density of states): 8 s on 16 vCPUs (Intel Xeon)."]}}